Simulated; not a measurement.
{"formula": "Ga7Te10", "space_group": "R32", "property": "dielectric response", "method": {"name": "r²SCAN perturbation theory for the field, and r²SCAN+rVV10 finite displacements for the vibrations, at 0 K", "program": "dft", "known_error": "In our tests against measurements, in r²SCAN, electronic permittivities of main-group and closed-shell compounds were typically 4% too high (65 crystals), and static ones under 20 were 4% off (85, mostly measured at room temperature)."}, "notes": ["In our tests on crystals that have gaps under 1.5 eV and no Pb or Bi, the electronic permittivity was up to 40% off.", "The indices and the reflectance, at normal incidence, hold well below the gap and above the vibrations, and the polarisability is by Clausius and Mossotti's relation. A single permittivity is a mean over directions, and the single index and the reflectance follow from the mean electronic permittivity. The principal indices are listed lowest first, and the birefringence is their spread.", "Tensors have x along a and y in the plane of a and b, and a Born tensor is that of the atom at its site's listed position, with a row for each direction of the field. An element's sites are numbered in the structure's order.", "The listed frequencies are harmonic, at Γ and transverse, with each degenerate set given once. Stability away from Γ wasn't calculated.", "The static permittivity is for a cell that keeps its shape, so it leaves out any part from a piezoelectric strain.", "The values leave out spin–orbit coupling.", "The remaining notes are on the crystal's structure and ground state.", "Without spin–orbit coupling, a narrow gap in r²SCAN+rVV10 of a compound of Sb, Te, Hg or Tl can be too wide as well as too narrow."], "caution": "Some of these results are doubtful; see the notes after them.", "values": {"static_permittivity": 11.8, "electronic_permittivity": 9.02, "ionic_permittivity": 2.77, "refractive_index": 3.0, "principal_refractive_indices": [2.964, 2.964, 3.082], "birefringence": 0.118, "reflectance_below_the_gap": 0.251, "electronic_polarisability_Å3_per_formula_unit": 92.9, "static_permittivity_tensor": [[11.1, 0, 0], [0, 11.1, 0], [0, 0, 13.1]], "electronic_permittivity_tensor": [[8.79, 0, 0], [0, 8.79, 0], [0, 0, 9.5]], "born_charges_e": [{"site": "Ga1", "mean": 1.74, "tensor": [[1.78, -0.88, 0], [0.88, 1.78, 0], [0, 0, 1.67]]}, {"site": "Ga2", "mean": 2.4, "tensor": [[1.7, 0.37, 0.34], [-0.05, 2.59, 0.53], [-0.49, 0.34, 2.91]]}, {"site": "Ga3", "mean": 2.48, "tensor": [[1.89, -0.17, 0.24], [-0.02, 2.92, 0.28], [-0.26, 0.32, 2.62]]}, {"site": "Te1", "mean": -1.79, "tensor": [[-2.24, 0.15, 0], [-0.15, -2.24, 0], [0, 0, -0.89]]}, {"site": "Te2", "mean": -1.58, "tensor": [[-1.2, 0, 0], [0, -2.11, -1.18], [0, -0.98, -1.43]]}, {"site": "Te3", "mean": -1.24, "tensor": [[-0.95, 0, 0], [0, -1.15, 0.37], [0, 0.7, -1.63]]}, {"site": "Te4", "mean": -1.69, "tensor": [[-1.47, -0.46, -0.37], [-0.39, -1.67, -0.08], [-0.27, 0.21, -1.92]]}, {"site": "Te5", "mean": -1.76, "tensor": [[-2.1, 0.21, -0.11], [-0.04, -0.84, 0.19], [-0.22, 0.15, -2.34]]}], "infrared_active_frequencies_cm-1": [30, 35, 43, 48, 49, 51, 51, 54, 54, 60, 61, 61, 64, 67, 68, 72, 76, 79, 80, 81, 83, 88, 97, 120, 126, 126, 128, 130, 137, 147, 165, 173, 174, 177, 180, 183, 184, 187, 188, 191, 196, 199, 201, 206, 217, 221, 225, 229, 236, 243], "permittivity_that_each_adds": [0.18, 0.07, 0.0, 0.0, 0.05, 0.02, 0.0, 0.08, 0.01, 0.0, 0.04, 0.01, 0.0, 0.01, 0.0, 0.0, 0.04, 0.01, 0.04, 0.0, 0.01, 0.0, 0.01, 0.0, 0.01, 0.0, 0.0, 0.01, 0.0, 0.08, 0.0, 0.24, 0.5, 0.33, 0.0, 0.14, 0.04, 0.15, 0.17, 0.01, 0.0, 0.01, 0.03, 0.07, 0.16, 0.03, 0.07, 0.01, 0.01, 0.09], "other_optical_frequencies_cm-1": [35, 55, 67, 71, 88, 96, 115, 129, 140, 170, 175, 194, 209, 226, 248, 255], "highest_polar_longitudinal_frequency_cm-1": 246}, "structure": {"cell": {"a": 14.389, "c": 17.886}, "sites": [["Ga", "6c", 0, 0, 0.069], ["Ga", "18f", 0.0042, 0.4166, 0.7488], ["Ga", "18f", 0.0787, 0.1929, 0.2691], ["Te", "6c", 0, 0, 0.332], ["Te", "9d", 0.5872, 0, 0], ["Te", "9e", 0.1717, 0, 0.5], ["Te", "18f", 0.0316, 0.4665, 0.3954], ["Te", "18f", 0.0532, 0.8621, 0.1279]], "relaxed_in": "r²SCAN+rVV10", "starting_structure": "a measured one from the Crystallography Open Database"}, "ground_state": {"method": "r²SCAN+rVV10", "program": "dft", "energy_above_hull_meV_per_atom": 0, "magnetic_order": "none"}, "notes_on_the_results": {"notes": ["The least direct gap is only 1.18 eV in r²SCAN, whose gaps are usually too narrow, so the electronic permittivity and the figures that follow from it may be too large. In our tests r²SCAN's ε∞ was 7% above measurement in GaAs, but 29% in Cu₂O, whose band edge has d states.", "Of the 2.77 that the ions add to the mean permittivity, 0.50 comes from the vibration at 174 cm⁻¹ (kinetic energy 63% Ga and 37% Te), 0.33 from that at 177 cm⁻¹ (63% Ga and 37% Te) and 0.24 from that at 173 cm⁻¹ (58% Ga and 42% Te). The lowest vibration that adds 0.1 or more is at 30 cm⁻¹ (96% Te), and adds 0.18. The polar vibrations' mean frequency, weighted by what each adds and taken over inverse squares, is 82 cm⁻¹.", "The lowest optical vibration's kinetic energy is 96% Te, and the highest one's 95% Ga."]}, "run_times": {"this_property": ["r²SCAN+rVV10 finite-difference Γ-point phonons with their ground state (34 atoms, 3×3×3 k-mesh): 32 s on one H100 GPU.", "r²SCAN DFPT permittivity and Born charges with their ground state (34 atoms, 3×3×3 k-mesh, 5×5×5 k-mesh for the density and further k-points of its own for the field's response): 5.8 min on 16 vCPUs (Intel Xeon 6975P-C).", "Together these used 93 vCPU-minutes and 32 s of an H100."]}}